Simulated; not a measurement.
{"formula": "LuRhO3", "space_group": "Pnma", "property": "phonon spectrum", "method": {"name": "harmonic phonons by finite displacements in r²SCAN", "program": "The DFT code for the forces and phonopy 4.13 for the interpolation, with our own scripts for the force constants and sums", "known_error": "In our tests of r²SCAN on insulators without moments, the highest optical frequency at Γ, without any longitudinal shift, was typically 1.3% from the measured one (91 crystals) and the entropy at 298 K 1.2% (62), with nine in ten within about 6 and 4%, but one soft polar mode was 30% too low."}, "notes": ["The force constants are from frozen waves at 8 distinct wavevectors, on a superlattice that is at least 10 Å across.", "The LO–TO splitting is from Born charges and ε∞ found by perturbation theory with r²SCAN.", "The optical frequencies at Γ are without the shift of the longitudinal modes.", "The sums over the modes are given whether or not the crystal survives to each temperature, and leave out anharmonicity and thermal expansion.", "An instability between the calculated wavevectors could be missed, as could a weak one to a uniform strain.", "The Debye temperature is that of a Debye spectrum with the same mean frequency, and can lie far from the usual one, which rests on the sound waves.", "Wavevectors q are in the reciprocal axes of the conventional cell.", "The remaining notes are on the crystal's structure and ground state.", "In our tests on compounds of Rh, Ir, Pd, Pt or Au with oxygen or a halogen, the gap in r²SCAN was typically 30 to 50% narrower than HSE06's, which may itself be too wide."], "caution": "Some of these results are doubtful; see the notes after them.", "values": {"has_imaginary_modes": null, "highest_frequency_cm-1": 670, "optical_frequencies_at_gamma_cm-1": [12, 74, 93, 102, 104, 108, 126, 130, 135, 135, 147, 164, 166, 167, 175, 198, 218, 235, 239, 241, 254, 254, 263, 266, 274, 278, 283, 296, 328, 361, 407, 438, 453, 477, 480, 489, 510, 512, 515, 528, 537, 549, 551, 554, 560, 567, 568, 568, 586, 597, 599, 602, 608, 609, 614, 614, 617], "highest_longitudinal_frequency_at_gamma_cm-1": 670, "frequencies_at_zone_boundary_cm-1": {"q = (0, 0, 1/2)": [33, 33, 71, 71, 94, 94, 101, 101, 120, 120, 136, 136, 145, 145, 187, 187, 194, 194, 201, 201, 216, 216, 230, 230, 248, 248, 259, 259, 269, 269, 335, 335, 386, 386, 459, 459, 475, 475, 490, 490, 504, 504, 530, 530, 559, 559, 565, 565, 577, 577, 579, 579, 595, 595, 606, 606, 617, 617, 627, 627], "q = (1/2, 0, 0)": [34, 34, 85, 85, 95, 95, 109, 109, 110, 110, 126, 126, 142, 142, 185, 185, 196, 196, 208, 208, 209, 209, 229, 229, 240, 240, 266, 266, 275, 275, 335, 335, 379, 379, 459, 459, 472, 472, 510, 510, 513, 513, 534, 534, 543, 543, 565, 565, 574, 574, 577, 577, 595, 595, 599, 599, 611, 611, 643, 643], "q = (1/2, 0, 1/2)": [42, 42, 68, 68, 86, 86, 91, 91, 133, 133, 136, 136, 140, 140, 161, 161, 168, 168, 173, 173, 219, 219, 224, 224, 249, 249, 265, 265, 292, 292, 354, 354, 383, 383, 457, 457, 461, 461, 487, 487, 527, 527, 533, 533, 544, 544, 564, 564, 578, 578, 580, 580, 599, 599, 608, 608, 610, 610, 625, 625], "q = (0, 1/2, 0)": [47, 47, 64, 64, 80, 80, 96, 96, 117, 117, 134, 134, 151, 151, 167, 167, 196, 196, 199, 199, 223, 223, 233, 233, 262, 262, 272, 272, 284, 284, 315, 315, 401, 401, 437, 437, 463, 463, 502, 502, 528, 528, 535, 535, 538, 538, 555, 555, 581, 581, 589, 589, 593, 593, 608, 608, 612, 612, 627, 627], "q = (1/2, 1/2, 0)": [62, 62, 62, 62, 100, 100, 100, 100, 137, 137, 137, 137, 168, 168, 168, 168, 205, 205, 205, 205, 218, 218, 218, 218, 226, 226, 226, 226, 317, 317, 317, 317, 412, 412, 412, 412, 492, 492, 492, 492, 522, 522, 522, 522, 554, 554, 554, 554, 583, 583, 583, 583, 593, 593, 593, 593, 630, 630, 630, 630], "q = (0, 1/2, 1/2)": [72, 72, 86, 86, 105, 105, 105, 105, 116, 116, 123, 123, 165, 165, 187, 187, 197, 197, 197, 197, 205, 205, 221, 221, 227, 227, 241, 241, 299, 299, 326, 326, 401, 401, 434, 434, 478, 478, 495, 495, 511, 511, 522, 522, 562, 562, 564, 564, 582, 582, 587, 587, 592, 592, 605, 605, 620, 620, 622, 622], "q = (1/2, 1/2, 1/2)": [72, 72, 72, 72, 93, 93, 93, 93, 143, 143, 143, 143, 152, 152, 152, 152, 166, 166, 166, 166, 209, 209, 209, 209, 249, 249, 249, 249, 330, 330, 330, 330, 410, 410, 410, 410, 479, 479, 479, 479, 524, 524, 524, 524, 562, 562, 562, 562, 586, 586, 586, 586, 596, 596, 596, 596, 622, 622, 622, 622]}, "dispersion_cm-1": {"(ζ, 0, 0)": {"ζ = 0": [0, 0, 0, 12, 74, 93, 102, 104, 110, 126, 130, 135, 135, 147, 164, 166, 167, 194, 198, 218, 236, 239, 241, 254, 254, 263, 265, 274, 278, 283, 305, 328, 361, 407, 444, 453, 477, 480, 489, 510, 512, 515, 528, 549, 551, 554, 560, 561, 567, 568, 569, 586, 597, 599, 602, 608, 609, 614, 614, 670], "ζ = 1/4*": [17, 39, 50, 63, 90, 99, 100, 101, 108, 126, 131, 132, 147, 157, 157, 162, 181, 190, 195, 201, 234, 241, 243, 246, 249, 252, 260, 261, 274, 278, 322, 334, 365, 398, 446, 453, 472, 493, 499, 510, 510, 516, 519, 541, 553, 559, 561, 562, 565, 567, 572, 584, 593, 596, 601, 606, 609, 613, 625, 662], "ζ = 1/2": [34, 34, 85, 85, 95, 95, 109, 109, 110, 110, 126, 126, 142, 142, 185, 185, 196, 196, 208, 208, 209, 209, 229, 229, 240, 240, 266, 266, 275, 275, 335, 335, 379, 379, 459, 459, 472, 472, 510, 510, 513, 513, 534, 534, 543, 543, 565, 565, 574, 574, 577, 577, 595, 595, 599, 599, 611, 611, 643, 643]}, "(0, ζ, 0)": {"ζ = 0": [0, 0, 0, 12, 74, 93, 102, 104, 108, 130, 135, 135, 146, 147, 166, 167, 175, 184, 198, 235, 236, 239, 241, 253, 254, 263, 271, 274, 278, 283, 296, 328, 361, 407, 438, 453, 477, 480, 489, 510, 512, 516, 528, 537, 549, 551, 554, 567, 568, 568, 573, 597, 599, 602, 608, 609, 614, 614, 617, 641], "ζ = 1/4*": [22, 32, 46, 56, 74, 85, 91, 105, 114, 125, 134, 138, 144, 156, 161, 174, 180, 187, 200, 215, 222, 232, 238, 249, 256, 266, 275, 276, 278, 290, 292, 327, 374, 414, 427, 456, 465, 472, 495, 509, 516, 524, 529, 535, 544, 550, 558, 563, 565, 576, 578, 595, 596, 600, 609, 611, 611, 613, 620, 636], "ζ = 1/2": [47, 47, 64, 64, 80, 80, 96, 96, 117, 117, 134, 134, 151, 151, 167, 167, 196, 196, 199, 199, 223, 223, 233, 233, 262, 262, 272, 272, 284, 284, 315, 315, 401, 401, 437, 437, 463, 463, 502, 502, 528, 528, 535, 535, 538, 538, 555, 555, 581, 581, 589, 589, 593, 593, 608, 608, 612, 612, 627, 627]}, "(0, 0, ζ)": {"ζ = 0": [0, 0, 0, 12, 74, 93, 102, 104, 108, 126, 130, 135, 135, 164, 166, 167, 175, 183, 198, 218, 235, 239, 241, 253, 257, 265, 268, 274, 278, 287, 296, 328, 361, 407, 438, 453, 477, 481, 489, 510, 512, 515, 528, 537, 550, 551, 554, 560, 567, 568, 584, 586, 597, 599, 608, 609, 614, 614, 617, 654], "ζ = 1/4*": [4, 27, 56, 68, 85, 90, 98, 106, 115, 120, 123, 130, 158, 158, 166, 177, 179, 182, 190, 209, 238, 239, 242, 242, 249, 255, 261, 267, 273, 273, 317, 337, 369, 400, 445, 454, 470, 480, 492, 506, 511, 517, 520, 531, 551, 560, 561, 565, 568, 577, 578, 581, 596, 599, 607, 608, 614, 615, 617, 646], "ζ = 1/2": [33, 33, 71, 71, 94, 94, 101, 101, 120, 120, 136, 136, 145, 145, 187, 187, 194, 194, 201, 201, 216, 216, 230, 230, 248, 248, 259, 259, 269, 269, 335, 335, 386, 386, 459, 459, 475, 475, 490, 490, 504, 504, 530, 530, 559, 559, 565, 565, 577, 577, 579, 579, 595, 595, 606, 606, 617, 617, 627, 627]}}, "density_of_states": {"bin_width_cm-1": 40, "percent_of_modes": [1, 5, 8, 9, 8, 9, 7, 3, 3, 2, 2, 5, 6, 8, 14, 8, 1]}, "mean_frequency_cm-1": 347, "mean_frequency_by_element_cm-1": {"Lu": 125, "Rh": 249, "O": 454}, "debye_temperature_of_the_mean_frequency_K": 665, "widest_gap_cm-1": 7, "branch_groups": [{"branches": 32, "range_cm-1": [0, 354], "kinetic_energy_percent": {"Lu": 37, "Rh": 32, "O": 31}}, {"branches": 28, "range_cm-1": [361, 670], "kinetic_energy_percent": {"O": 93}}], "zero_point_energy_meV_per_atom": 64.5, "vibrational_free_energy_meV_per_atom": {"50 K": 64, "100 K": 62, "200 K": 52, "298 K": 34, "600 K": -57, "1000 K": -234}, "vibrational_entropy_J_per_K_mol_atoms": {"50 K": 1.9, "100 K": 5.9, "200 K": 14.0, "298 K": 20.9, "600 K": 36.0, "1000 K": 48.2}, "isochoric_heat_capacity_J_per_K_mol_atoms": {"50 K": 3.6, "100 K": 8.4, "200 K": 15.3, "298 K": 19.2, "600 K": 23.2, "1000 K": 24.3}, "isochoric_specific_heat_at_298_K_J_per_g_K": 0.295, "mean_on_site_force_constant_N_per_m": {"Lu": 216, "Rh": 479, "O": 218}, "rms_displacement_along_one_axis_at_298_K_Å": null, "rms_displacement_along_one_axis_at_0_K_Å": null, "rms_displacement_by_axis_at_298_K_Å": null}, "structure": {"cell": {"a": 5.687, "b": 7.514, "c": 5.176}, "sites": [["Lu", "4c", 0.0846, 0.25, 0.4688], ["Rh", "4a", 0, 0, 0], ["O", "4c", 0.4426, 0.25, 0.6414], ["O", "8d", 0.1883, 0.5655, 0.6754]], "relaxed_in": "r²SCAN", "starting_structure": "a calculated one from the Materials Project"}, "ground_state": {"method": "r²SCAN", "program": "dft", "energy_above_hull_meV_per_atom": 0, "magnetic_order": "none"}, "notes_on_the_results": {"notes": ["No mode is imaginary at the wavevectors that were calculated. Between them the interpolation dips to 9i cm⁻¹ in a few modes, which is probably its own error. Calculated directly at q = (1/4, 0, 1/4), where it gave 7i, the lowest mode is 9 cm⁻¹.", "The zone's boundary is listed only where a wave doubles the cell. The softest mode there has 45% of its kinetic energy on Lu, 35% on O and 20% on Rh, and moves the atoms mostly along b. O moves furthest.", "The displacements are unsettled and may be far off, and the sums at 50 to 200 K are less sure than the rest, since they rest on the longest waves, which the interpolation makes too soft.", "A mode at Γ or on the zone's boundary is too soft, beside the calculation's noise, to be sure of its frequency or that it's real.", "The dispersion's lines are in the reciprocal axes of the conventional cell, and run from Γ up to the wave that doubles the primitive cell. A point with * is interpolated, which is least sure for the lowest branches, and can make a real mode imaginary. At ζ = 0 the longitudinal modes have their shift for that direction. Here the interpolation may well make the lowest modes too soft."]}, "run_times": {"this_property": ["r²SCAN single point, 50 runs: from 24 s (20 atoms, 128 k-points) to 16 min (80 atoms, 24 k-points) on 4 vCPUs, summing to 2.4 h.", "r²SCAN single point, 45 runs: from 12 s (20 atoms, 128 k-points) to 66 s (40 atoms, 64 k-points) on 16 vCPUs, summing to 24 min.", "r²SCAN single point, 4 runs: from 4 s (40 atoms, 64 k-points) to 5 s (80 atoms, 24 k-points) on one H100 GPU, summing to 16 s.", "r²SCAN DFPT permittivity and Born charges with their ground state (20 atoms, 96 k-points, further k-points of its own for the field's response): 99 s on 4 vCPUs (Intel Xeon 6975P-C).", "phonopy, phonon spectrum and thermal properties from given force constants (20 atoms): 5 s on 4 vCPUs (AMD EPYC).", "phonopy, phonon density of states from given force constants (20 atoms): 3 s on 4 vCPUs (AMD EPYC).", "phonopy, phonon dispersion from given force constants (20 atoms): 2 s on 4 vCPUs (AMD EPYC).", "Together these used 16 vCPU-hours and 16 s of an H100."]}}